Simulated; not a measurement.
{"formula": "V3Cr2Mn", "space_group": "P4/mmm", "property": "plasma frequency and Fermi velocity", "method": {"name": "r²SCAN", "program": "The DFT code and BoltzTraP2 26.3.1", "known_error": "In our tests on 28 metals, its plasma frequencies missed the measured ones by 13% in the median and were mostly too high, most of all in the magnets Fe and FeSn, at 1.7 and 2.6 times the measured."}, "notes": ["BoltzTraP2 interpolated the bands from 612 irreducible k-points. The sums over the Fermi surface are at 300 K, without spin–orbit coupling. The plasma frequency is Drude's, unscreened. All electrons are taken to have one mean free path λ, which isn't calculated. Correlations that make electrons heavier are left out.", "These are the figures of the magnetic order that is given, and can change much with that order.", "The remaining notes are on the crystal's structure and ground state.", "r²SCAN puts the magnetic metals Cr, Fe and Co too low in energy beside many of their compounds, so one that has been made can seem unstable, most of all where that element is among its competing phases.", "r²SCAN can give a metal moments that are too large, or that the real one lacks, and can choose the wrong order."], "values": {"plasma_frequency_eV": 5.09, "rms_fermi_velocity_1e5_m_per_s": 4.22, "resistivity_times_mean_free_path_1e-16_ohm_m2": 8.9, "lowest_plasma_frequency_eV": 4.67, "highest_plasma_frequency_eV": 5.28, "resistivity_times_mean_free_path_along_best_axis_1e-16_ohm_m2": 8.08, "resistivity_times_mean_free_path_along_worst_axis_1e-16_ohm_m2": 11.2, "spin_polarisation_of_current_percent": -33}, "structure": {"cell": {"a": 2.944, "c": 8.814}, "sites": [["V", "1a", 0, 0, 0], ["V", "2g", 0, 0, 0.3325], ["Cr", "2h", 0.5, 0.5, 0.168], ["Mn", "1d", 0.5, 0.5, 0.5]], "relaxed_in": "r²SCAN", "starting_structure": "a calculated one from the Open Quantum Materials Database"}, "ground_state": {"method": "r²SCAN", "program": "dft", "energy_above_hull_meV_per_atom": 15, "magnetic_order": "ferrimagnetic"}, "notes_on_the_results": {"notes": ["The plasma frequency is 5.28 eV in the ab plane and 4.67 along c, with a root mean square of 5.09.", "The resistivity times λ is 8.08 × 10⁻¹⁶ Ω m² in the ab plane and 11.2 along c, with a harmonic mean of 8.90.", "The mean plasma frequency is 2.95 eV for the majority spin and 4.15 eV for the minority spin, which add in squares. In these sums the two spins have 0.12 and 0.59 states per eV and atom, with root-mean-square velocities of 6.02 and 3.76 × 10⁵ m/s. With one relaxation time, the current's spin polarisation is 33%, in favour of the minority spin."]}, "run_times": {"this_property": ["r²SCAN single point with band energies (6 atoms, 1,152 k-points, bands at 105 k-points, spin-polarised): 35 s on 4 vCPUs (AMD EPYC).", "r²SCAN single point with band energies, 4 runs (6 atoms, 1,152 k-points, spin-polarised): from 14 s (bands at 243 k-points) to 18 s (bands at 612 k-points) on 16 vCPUs (AMD EPYC), summing to 66 s.", "BoltzTraP2, band interpolation and Boltzmann transport, 3 runs (6 atoms, 14 bands): from 7 s (105 irreducible k-points) to 12 s (612 irreducible k-points) on 4 vCPUs (AMD EPYC), summing to 26 s.", "Together these used 22 vCPU-minutes."]}}